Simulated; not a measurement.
{"formula": "Au2HfAl", "space_group": "Fm-3m", "property": "relaxed structure and ground state", "method": {"name": "OFR2", "program": "VASP 6.6.1", "in_general": "The crystal is relaxed with density functional theory in VASP, a plane-wave PAW code, using OFR2, a meta-GGA functional that takes the density's Laplacian in place of the orbitals' kinetic energy, with spin. DFT starts from a learned potential's guess (PET-MAD or PET-OMat) where that lies near the starting structure, and from the starting structure too where the guess goes far. A few collinear magnetic orders are tried wherever a moment survives, and the relaxation keeps the starting symmetry unless such an order lowers it. All this is at 0 K, for perfectly ordered crystals, without zero-point energy, spin–orbit coupling, a Hubbard U or long-range dispersion forces. VASP gives the energies, forces and stresses, and our own optimiser moves the atoms and the cell, with the stress corrected for the finite cutoff. In our tests 14 of 17 magnets with up to four atoms gave a result, for 4 to 38 core-hours each, and most larger ones hadn't after three hours on 16 CPUs. Its stress missed its energy's slope by enough to move the volumes of elemental H, Mn and Fe by 4 to 5%, and its forces on Zr were noisy by up to 0.08 eV/Å. Two elements that it doesn't take here converged in it to energies that seem too low by over 0.1 eV per atom, and a compound could do the same.", "caveats": ["In our tests this functional took one or more elements, which it isn't run on, to energies that seem too low by over 0.1 eV per atom. A compound could do the same."]}, "values": {"volume_Å3_per_atom": 17.46, "density_g_per_cm3": 14.25, "formation_energy_eV_per_atom": -0.509, "band_gap_eV": 0.0, "magnetic_order": "none"}, "structure": {"cell": {"a": 6.538}, "sites": [["Au", "8c", 0.25, 0.25, 0.25], ["Hf", "4a", 0, 0, 0], ["Al", "4b", 0.5, 0.5, 0.5]], "relaxed_in": "OFR2", "starting_structure": "a calculated one from the Materials Project", "before_relaxation": {"space_group": "Fm-3m", "cell": {"a": 6.624}, "sites": [["Au", "8c", 0.25, 0.25, 0.25], ["Hf", "4a", 0, 0, 0], ["Al", "4b", 0.5, 0.5, 0.5]]}}, "notes_on_the_results": {"notes": ["Relaxed Au₂HfAl: space group Fm-3m, 4 atoms in the primitive cell, 17.46 Å³ per atom, 14.25 g/cm³", "Neighbours: Au has 4 Hf at 2.83 Å, 4 Al at 2.83 Å and 6 Au at 3.27 Å. Hf has 8 Au at 2.83 Å and 6 Al at 3.27 Å. Al has 8 Au at 2.83 Å and 6 Hf at 3.27 Å.", "Formation energy: −0.509 eV per atom, from fcc Au (space group Fm-3m), hcp Hf (space group P6_3/mmc) and fcc Al (space group Fm-3m).", "Magnetism: no moments. No lower state came from starting with parallel spins.", "Band gap (OFR2): none, so it is a metal. The density of states at the Fermi level, averaged over about 0.1 eV, is 0.29 per eV per atom."]}, "run_times": {"this_calculation": ["VASP, OFR2 single point, 3 runs (4 atoms, light settings): from 55 s (7×7×7 k-mesh) to 92 s (7×7×7 k-mesh, spin-polarised) on 4 vCPUs (AMD EPYC), summing to 3.5 min.", "The learned potential PET-OMat, finite-difference Hessian to precondition DFT's relaxation, 2 runs (4 atoms): 7 to 12 s each on 4 vCPUs (AMD EPYC).", "VASP, OFR2 relaxation (4 atoms, 7×7×7 k-mesh, 3 steps): 2.6 min on 4 vCPUs (AMD EPYC).", "VASP, OFR2 relaxation (4 atoms, 12×12×12 k-mesh, 3 steps): 1.8 min on 16 vCPUs (Intel Xeon).", "VASP, OFR2 single point with band energies (4 atoms, 9×9×9 k-mesh, bands at 72 k-points): 2.4 min on 4 vCPUs (AMD EPYC).", "Together these used 64 vCPU-minutes."]}}